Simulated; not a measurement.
{"film": "Co", "face": "Co(0001)", "precursor": "Co(iPr-amd)2", "co_reactants": ["B2H6"], "abbreviations": {"HiPr-amd": "N,N'-diisopropylacetamidine, C8H18N2", "iPr-amd": "N,N'-diisopropylacetamidinate, C8H17N2"}, "about": "A calculated cycle of thermal atomic layer deposition (ALD), in growth on one face of the film itself, so it says nothing of nucleation on another material. Its values are calculated, and use a measurement only where they say so. The precursor and the process may never have been tried, and volatility wasn't calculated. * marks an adsorbed species, (g) a gas and (s) a solid. Formulas show which atoms are joined, and no multiple bonds.", "caveat": "In rev-vdW-DF2's tests of this slab with Cl, CO and an adatom, a finer k-mesh than the energies' moved an energy of adsorption by up to 0.02 eV (1.2%), a wider cell (where the site was the same) by 0.01 eV (0.7%), and more held layers by 0.02 eV (0.9%), where the percentages are of those energies' mean size. r²SCAN+rVV10 makes the clean slab a stronger magnet than rev-vdW-DF2 does (1.80 μB an atom against 1.67), and can stand apart on it: counted from CH₄ and H₂, it puts a C atom 0.67 eV higher, against at most 0.13 on the pure metals without spin.", "series": ["Thermal ALD on Co(0001) with B2H6, in which the metal's precursor changes", "Thermal ALD on Co(0001) from Co(iPr-amd)2, in which the co-reactant changes", "Thermal ALD from Co(iPr-amd)2 and B2H6, in which the film or its face changes"], "conditions": "Co(iPr-amd)2 at 10 Pa for 2 s, then B2H6 at 100 Pa for 10 s, each followed by 5 s in vacuum. Single BH3 units are in equilibrium with larger molecules, which are taken to land as such units with no barrier.", "method": {"slab": "The slab was cut from the crystal at rev-vdW-DF2's lattice (a = 2.478, c = 4.003 Å), and is 6.0 Å thick, with its lowest 50% of atoms held. It's a magnet in rev-vdW-DF2, with up to 1.7 μB on an atom, and the learned potentials that proposed its structures take no spin.", "dft": "Plane-wave PAW DFT in our DFT code. Each adsorbed fragment and each step was calculated alone on a slab about 11 to 14 Å wide. Learned potentials proposed poses and paths, and rev-vdW-DF2 gave the structures and the adsorbates' harmonic vibrations. r²SCAN+rVV10, optB88-vdW and RPBE are single points on those. optB88-vdW is close kin to rev-vdW-DF2, so their agreement shows little. RPBE has no dispersion, and can leave a molecule unbound on those structures, which acts as a false barrier to its landing, so its kinetics means little for bulky precursors.", "network": "The steps were listed by rule: the loss of each ligand, the scissions of small fragments, chosen transfers of H and of ligands, and the ways to volatile products. A step outside that list may be faster. A metal complex or silane that any of our cycles doses is taken only in the pose in which it lands, even where a step makes it on the face. Some have a form that is lower by 0.2 to about 2 eV, so such a step can be far too slow. A larger ligand breaks down only by the one or two routes that a rough search with the learned potential PET-MAD found easiest, and takes H in one order. That choice matters: for one Ru precursor, adding other cycles' carbon fragments cut the growth 7 to 600 times, and the precursor's own deposition thousands of times.", "rates": "Harmonic transition-state theory, on the adsorbates' own modes less a saddle's lowest, with those under 50 cm⁻¹ raised to that, and ideal gases with their full entropy. There's no tunnelling, and equivalent paths count once. Diffusion and a molecule's landing in its adsorbed state are assumed to have no barrier. An atom joins or leaves a solid, with no barrier, as a bare adatom. On a flat face a lone one usually lies well above the solid, so the last ligand may leave more easily at a real step or island. A metal atom can also do so with one of the face's O, as at a kink, and in a further run with one halogen. Either can give etching, which may or may not be real. Where DFT's layers of a compound film's own elements, or of Al or Zn, gather into islands, atoms also pass straight between those and the solids, which can speed etching as well as growth, though a step's values are a lone adatom's. Other atoms first have to leave theirs.", "simulation": "Our own mean-field rate equations, with 15 sites a nm² and nothing fitted to measurements, ran from the clean face for up to 100 cycles. Residues can go on building up for thousands, so even a growth that isn't marked as still changing may later fall, or stop. By-products never return, one with a metal, Si or B but no C or H leaves no faster than its vapour pressure in that functional allows (where it isn't also a reactant, and the calculated solids and 100 Pa of O2 can make it up; RPBE's is often many powers of ten above the others', and can give false etching), and the face keeps its structure. In a cycle, residues stay on top and block the face, and a solid that their chemical potentials favour is only noted. The precursor was also run by itself, on the steps that all its cycles on this face share, and once more with its metal's carbides, nitrides, oxides and phosphides free to grow and one atomic layer of the film within reach. Any carbon of its own can also become graphite, with no barrier, in a third such run, and in no other. In those three its own O, and its N except on a nitride, are crowded as its other fragments are. No other solid has a surface of its own, so the model can miss the growth of an oxide that ends a real window. The cycles ended sooner only where they repeated exactly, or were very slow to integrate. Any others are marked as still changing if their deposit varied by over 5% plus 0.005 atoms a nm² in the last 30, unless they swing. A swing's mean can depend on the time steps. Si or B that nothing takes up stays adsorbed, so its dose limits itself by assumption. Bare foreign adatoms that are under 1e-20 a site name no solid, unless the face also holds islands of them, or bare carbon chains.", "crowding": "A fragment's binding weakens as in DFT's layers of it, or of one with the same two or more atoms other than H, and steeply beyond the densest, which a small cell can make too sharp for a large ligand. Any other, and NH3, is raised by the layer's spreading pressure times its van der Waals footprint, and if it's volatile by at most its binding. Any attraction in DFT's layers is left out, unless single atoms gather into islands. A gas with a calculated vapour pressure counts as volatile above 1e-4 Pa, a sharp switch that can itself start or stop the growth. Only this cycle's own layers lend their curves, so another cycle on this face may crowd the same fragment differently. A molecule that may lie on top of the layer takes almost no room, so one that evaporates slowly can pile up past a layer. A metal complex's saddle is raised as its reactants are, and any other by the mean of its two sides. There are no hydrogen bonds between unlike species, so NH3 and H2O are hindered too much. In 5678 of our rev-vdW-DF2 calculations of a fragment or a saddle in a layer of another, made after this rule was chosen, the mean rise was 0.52 eV, and 0.80 eV by this rule, whose mean error was 0.50 eV (77% of the rises' mean size). 40% of those layers were of O, CO, Cl or F, and 75% on pure metals. A full layer can jam, since a step's products need their whole size in it, which can give a false lack of growth. Growth can be very sensitive to those sizes: making one residue 7% smaller cut one cycle's a hundredfold, and giving fragments that differ only in H their own sizes, in place of one, moved some onsets by over 200 K, in several functionals alike. The model also assumes that H crowds only H, that bare metal atoms crowd only each other, that a co-reactant's own O, N, halogen, Si, B, Al or Zn species crowd only each other (but for O beside a halide or oxide precursor), and that all the rest crowd each other. In DFT's layers those groups do crowd each other. The assumption stands in for a real layer's defects and for reactions on top of it, so the groups' amounts can add up to more than a real face holds. One further run has a single group. Where a layer was calculated in two cells, and its lone fragment binds more strongly in the wider one than in the narrower, that gain is left out, as is any smaller repulsion. B with one or two H or halogens and no layer of its own is assumed to be crowded as B is, since by its footprint a full layer of B could never leave."}, "checks_against_measurements": ["This model missed our pass mark against published processes (70% of each outcome right, and temperatures within 50 K, better than guessing their median and 75% in order). So did an earlier version, whose cases guided its changes. It ran at its own doses, on flat faces, and is fitted to no case, but wasn't built blind to any. Growth counted, self-limited or not, at any temperature that the paper tried, unless one foreign solid stayed favoured. The figures are rev-vdW-DF2's. Its new cases are too few for a pass. Of 6 processes that grew the metal, it grew it in 3, but all of those are just old cases with one more dose. In 6 that grew an oxide or a nitride, it grew no metal, but nothing else either. For 7 precursors, its temperatures of decomposition were a mean 219 K from the published ones (42% of the absolute temperature; +162 K with its sign), or 120 K (23%; +40 K) if their carbon can become graphite, against 85 K for guessing their median. Many of the published ones are only upper bounds, and one is disputed. On the old cases, which are no test of the changes, it grew the metal in 19 of the 24 that did (RPBE in 4, and rev-vdW-DF2 in 2 if every adsorbate crowds every other), and wrongly in 3 of the 11 that didn't. It was off by 78 K (16%; +58 K) in 18 lowest reported temperatures of growth, against 47 K for guessing, and by 267 K (50%; +255 K) in 8 of decomposition, or 126 K (24%; +37 K) with graphite, against 86 K. Temperatures outside 50 to 650 °C count as those ends, and without graphite 9 of the 15 precursors didn't decompose below 650 °C. Most of the processes that grew the metal burn the ligands of Ru, Rh or Ir, and none confirms the model's growth from a chloride, or of a silicide or an aluminide.", "The model also missed our pass mark on published processes for Co, Cu, Ni, Pt, W and four nitrides, with no silicide or aluminide among them. They were listed beforehand, but the model was then changed after runs on closely related cycles, and a few weren't calculated. In rev-vdW-DF2 it grew the metal in 13 of 15 that did (7 if every adsorbate crowds every other, and 4 in RPBE), though two of those were only a Cu precursor's own decomposition. The count stayed at 13 until more of nitrogen's steps were added, which made it 14, but that came after these results had been seen, so the gain is no test. It grew the metal in just 2 of 12 more that had been set aside as poorer tests. It grew a conducting nitride in 2 of 10 that did, and only from 450 °C. Of 28 that gave an oxide, another nitride or nothing, it wrongly grew the conductor in 11 (4 with that crowding), and nothing in 14. With O₂ or O₃ as the only co-reactant, all 12 processes of Co, Cu, Ni and W really gave oxides, but it gave the metal in 7. It was off by a mean 122 K (23% of the absolute temperature; +89 K with its sign) in 11 lowest reported temperatures of growth, most of all on the nitrides, against 79 K for guessing their median. In 11 temperatures of decomposition, many only bounds and none on Cu or Ni, it was off by 264 K (51%; +264 K), or 135 K (26%; +84 K) with graphite, against 66 K. Those figures count as 650 °C the 2 that didn't grow below that, and the 7 that didn't decompose (1 with graphite).", "Against the tabulated enthalpies of 26 whole reactions of 12 precursors (halides, carbonyls and RuO₄), for each molecule of precursor, the mean absolute error was 1.57 eV (47% of the mean size) in rev-vdW-DF2, 1.59 (47%) in r²SCAN+rVV10, 1.94 (57%) in optB88-vdW and 1.76 (52%) in RPBE. Every one was too far uphill in every method, so the methods' spread doesn't show this error. VASP repeated three of them in all but RPBE, and was a further 0.05 to 0.36 eV uphill (2% to 13% of the error). In rev-vdW-DF2, 93 differences between them of over 0.3 eV (5.1 on average) were 15% off, and 95% had the right sign. So rev-vdW-DF2 missed our pass mark (0.5 eV and 15%). For 3 that burn two precursors' ligands, the mean absolute error was 5.53 eV (8.9% of the mean size) in rev-vdW-DF2, 4.46 (7.1%) in r²SCAN+rVV10, 5.67 (9.1%) in optB88-vdW and 4.88 (7.8%) in RPBE. So rev-vdW-DF2 missed our pass mark (the same).", "Against 15 barriers of small molecules on Ru, Rh, Ir and NiAl, derived from measurements (three are those of functionals that match molecular beams, one of them RPBE), the mean absolute error was 0.41 eV (46% of the mean size) in rev-vdW-DF2, 0.50 (55%) in r²SCAN+rVV10, 0.35 (39%) in optB88-vdW and 0.16 (18%) in RPBE. On average rev-vdW-DF2 put the 7 from the gas 0.56 eV (77%) too low, the 5 splittings on the surface 0.29 eV (31%) too low and the 3 recombinations 0.28 eV (22%) too high. In rev-vdW-DF2, 29 differences between them of over 0.2 eV (0.87 on average) were 58% off, and 86% had the right sign. So rev-vdW-DF2 missed our pass mark (0.2 eV and 25%, with differences under 50% off and 85% right in sign). RPBE met it. Trends between faces are barely tested. No measured case had a halogen, a precursor or a large ligand, or was on Mo or a silicide.", "Against 9 binding energies of H, O and small molecules on Ru, Rh and Ir, derived from measurements, the mean absolute error was 0.33 eV (29% of the mean size) in rev-vdW-DF2, 0.49 (43%) in r²SCAN+rVV10, 0.33 (29%) in optB88-vdW and 0.29 (25%) in RPBE. In rev-vdW-DF2, all of them were too strong. RPBE's error is mostly that of NH₃ and two alkanes, which it binds too weakly or not at all. In rev-vdW-DF2, 7 differences between them of over 0.2 eV (0.61 on average) were 25% off, and 100% had the right sign. So rev-vdW-DF2 missed our pass mark (0.2 eV and 25%, with differences under 50% off and 85% right in sign). Trends between faces are barely tested. No measured case had a halogen, a precursor or a large ligand, or was on Mo or a compound."], "this_network": {"fragments": 71, "steps": {"with a saddle": 102, "left out for want of a value": 1}, "layers": 14, "left_out": ["CH3NH2* → CH3* + NH2*"]}, "how_steps_are_given": "Each functional's list is the reaction energy and the barrier (electronic, in eV), and log10 of the rate constant per second at 200, 300 and 400 °C. All are for the bare face, and count from reactants that lie apart, so crowding changes them. A rate is the constant times each reactant's coverage, and a landing's is for one site at its dose's pressure. The bonds and the prefactor are rev-vdW-DF2's, and the prefactor goes with the electronic barrier at 300 °C. The lists of fastest steps rank only scissions, chosen transfers and desorption, and not additions or most other reverse steps, which may be faster.", "cycle": {"simulation": "rev-vdW-DF2's at 400 °C", "outcome": "no growth of Co, with solid B favoured", "route": "A closed route for one unit of film, which doesn't run at any useful rate. It's pieced together from the commonest steps in any of that simulation's cycles, with a preference for taking up a co-reactant and for ordinary by-products.", "net": {"reaction": "Co(iPr-amd)2(g) + 2 BH3(g) → Co(s) + 2 BH2N(C(CH3)(NCH(CH3)2))(CH(CH3)2)(g) + H2(g)", "electronic energy, and free energy at 200, 300 and 400 °C with each gas at 1 bar, in eV": {"rev-vdW-DF2": [-4.85, -4.8, -4.8, -4.8], "r²SCAN+rVV10": [-4.17, -4.13, -4.13, -4.13], "optB88-vdW": [-4.51, -4.47, -4.47, -4.47], "RPBE": [-4.44, -4.4, -4.4, -4.4]}, "agreement": "The functionals agree on the sign at 300 °C, where they differ by up to 0.67 eV, or 15% of its mean size.", "by_other_methods": {"about": "Enthalpy at 298 K, partly from measurement. The gases and the solid's free atoms are in each method, in Gaussians, with rev-vdW-DF2's vibrations. The atoms condense by their elements' measured enthalpies of sublimation (CRC Handbook, 2000), and a compound forms from its elements in rev-vdW-DF2. It has no spin–orbit coupling, whose lowering of a heavy atom would put deposition further downhill. No rate or simulation uses it. Against the tabulated enthalpies of 12 reductions of gaseous halides and oxides by H₂, the mean absolute error was 0.46 eV (20% of the mean size) in ωB97M-V, 0.55 (23%) in ωB97M(2) and 0.35 (15%) in CCSD(T). So ωB97M-V missed our pass mark (0.5 eV and 15%). On the 26 reactions by which the slabs' methods were checked, the mean absolute error was 0.72 eV (21% of the mean size) in ωB97M-V, 0.85 (25%) in ωB97M(2) and 0.32 (9.4%) in CCSD(T). On the 3 that burn ligands, the mean absolute error was 1.68 eV (2.7% of the mean size) in ωB97M-V, 1.68 (2.7%) in ωB97M(2) and 0.32 (2.1%) in CCSD(T) (on the 1 that gave a value). No scored case had Rh or Ir. The double hybrid ωB97M(2) can break down on Ni and Co complexes: it gives 4.0 eV for Ni(CO)4 → Ni + 4 CO, over twice CCSD(T)'s 1.9. No scored case had Co.", "enthalpy_at_25_°C_eV": {"ωB97M-V": -3.95, "ωB97M(2)": -3.68}}}, "doses": [{"dose": "Co(iPr-amd)2", "sum": "Co(iPr-amd)2(g) + 4 CHC* + 2 B* → Co(s) + 2 BH2N(C(CH3)(NCH(CH3)2))(CH(CH3)2)(g) + 8 C*", "steps": [{"step": "Co(iPr-amd)2(g) → Co(iPr-amd)2*", "rev-vdW-DF2": [-3.02, 0.0, 3.6, 3.6, 3.6], "r²SCAN+rVV10": [-3.11, 0.0, 3.6, 3.6, 3.6], "optB88-vdW": [-3.23, 0.0, 3.6, 3.6, 3.6], "RPBE": [1.28, 1.28, -18.5, -16.0, -14.3]}, {"step": "Co(iPr-amd)2* → Co(iPr-amd)* + iPr-amd*", "note": "Its top is the highest of several saddles.", "rev-vdW-DF2": [-0.56, 0.71, 5.1, 6.4, 7.3], "r²SCAN+rVV10": [-0.61, 0.5, 7.5, 8.3, 8.9], "optB88-vdW": [-0.42, 0.79, 4.3, 5.7, 6.7], "RPBE": [-0.76, 1.03, 1.7, 3.6, 4.9], "bonds_at_the_saddle": "Co–N 2.87 Å", "log10_prefactor": 12.7}, {"step": "Co(iPr-amd)* → Co* + iPr-amd*", "rev-vdW-DF2": [0.1, 0.55, 6.9, 7.9, 8.6], "r²SCAN+rVV10": [0.1, 0.55, 6.8, 7.8, 8.5], "optB88-vdW": [0.12, 0.57, 6.7, 7.7, 8.4], "RPBE": [0.16, 0.85, 3.7, 5.3, 6.4], "bonds_at_the_saddle": "Co–N 2.61 Å", "log10_prefactor": 12.7}, {"step": "CHC* → C2* + H*", "times": "4", "rev-vdW-DF2": [0.48, 1.22, 1.7, 3.8, 5.3], "r²SCAN+rVV10": [0.34, 1.28, 1.1, 3.3, 4.9], "optB88-vdW": [0.49, 1.25, 1.4, 3.5, 5.1], "RPBE": [0.53, 1.31, 0.8, 3.1, 4.7], "bonds_at_the_saddle": "C–H 1.69 Å", "log10_prefactor": 14.6}, {"step": "C2* → 2 C*", "times": "4", "rev-vdW-DF2": [0.29, 1.45, -2.0, 0.7, 2.5], "r²SCAN+rVV10": [1.29, 2.15, -9.4, -5.5, -2.7], "optB88-vdW": [0.31, 1.49, -2.4, 0.3, 2.2], "RPBE": [0.58, 1.64, -4.0, -1.0, 1.1], "bonds_at_the_saddle": "C–C 1.90 Å", "log10_prefactor": 13.4}, {"step": "B* + H* → BH*", "times": "2", "rev-vdW-DF2": [-0.25, 0.41, 9.5, 10.3, 10.8], "r²SCAN+rVV10": [-0.33, 0.46, 8.9, 9.8, 10.4], "optB88-vdW": [-0.33, 0.42, 9.4, 10.2, 10.8], "RPBE": [-0.43, 0.41, 9.5, 10.2, 10.8], "bonds_at_the_saddle": "B–H 1.92 Å", "log10_prefactor": 13.9}, {"step": "BH* + H* → BH2*", "times": "2", "rev-vdW-DF2": [0.08, 0.23, 11.3, 11.8, 12.1], "r²SCAN+rVV10": [0.01, 0.23, 11.3, 11.8, 12.1], "optB88-vdW": [0.07, 0.24, 11.2, 11.7, 12.0], "RPBE": [0.03, 0.22, 11.5, 11.9, 12.2], "bonds_at_the_saddle": "B–H 1.88 Å", "log10_prefactor": 13.8}, {"step": "iPr-amd* + BH2* → BH2N(C(CH3)(NCH(CH3)2))(CH(CH3)2)*", "times": "2", "rev-vdW-DF2": [-0.72, 0.28, 9.2, 9.8, 10.2], "r²SCAN+rVV10": [-0.81, 0.27, 9.4, 9.9, 10.3], "optB88-vdW": [-0.7, 0.26, 9.5, 10.0, 10.4], "RPBE": [-0.74, 0.29, 9.2, 9.7, 10.1], "bonds_at_the_saddle": "B–N 2.39 Å", "log10_prefactor": 12.3}, {"step": "BH2N(C(CH3)(NCH(CH3)2))(CH(CH3)2)* → BH2N(C(CH3)(NCH(CH3)2))(CH(CH3)2)(g)", "times": "2", "rev-vdW-DF2": [2.28, 2.28, -4.1, 0.1, 3.1], "r²SCAN+rVV10": [2.66, 2.66, -8.1, -3.2, 0.3], "optB88-vdW": [2.28, 2.28, -4.0, 0.2, 3.1], "RPBE": [-0.12, 0.0, 13.0, 13.1, 13.1], "log10_prefactor": 20.2}, {"step": "Co* → Co(s)", "reaction_energy_eV": {"rev-vdW-DF2": -1.03, "r²SCAN+rVV10": -0.95, "optB88-vdW": -0.98, "RPBE": -0.94}}]}, {"dose": "B2H6", "sum": "2 BH3(g) + 8 C* → H2(g) + 4 CHC* + 2 B*", "steps": [{"step": "BH3(g) → BH3*", "times": "2", "rev-vdW-DF2": [-2.33, 0.0, 0.8, 2.4, 3.6], "r²SCAN+rVV10": [-2.44, 0.0, 0.1, 1.9, 3.2], "optB88-vdW": [-2.15, 0.0, 1.4, 2.9, 4.0], "RPBE": [-1.66, 0.0, 1.3, 2.9, 4.0]}, {"step": "BH3* → BH2* + H*", "times": "2", "rev-vdW-DF2": [0.05, 0.33, 10.7, 11.3, 11.7], "r²SCAN+rVV10": [0.15, 0.33, 10.7, 11.3, 11.7], "optB88-vdW": [0.06, 0.34, 10.6, 11.1, 11.5], "RPBE": [0.02, 0.28, 11.3, 11.7, 12.1], "bonds_at_the_saddle": "B–H 1.72 Å", "log10_prefactor": 14.2}, {"step": "BH2* → BH* + H*", "times": "2", "rev-vdW-DF2": [-0.08, 0.15, 12.3, 12.6, 12.7], "r²SCAN+rVV10": [-0.01, 0.21, 11.7, 12.0, 12.3], "optB88-vdW": [-0.07, 0.17, 12.2, 12.4, 12.6], "RPBE": [-0.03, 0.18, 12.0, 12.3, 12.5], "bonds_at_the_saddle": "B–H 1.88 Å", "log10_prefactor": 13.9}, {"step": "BH* → B* + H*", "times": "2", "rev-vdW-DF2": [0.25, 0.66, 6.7, 7.8, 8.6], "r²SCAN+rVV10": [0.33, 0.79, 5.3, 6.7, 7.7], "optB88-vdW": [0.33, 0.74, 5.8, 7.1, 8.0], "RPBE": [0.43, 0.84, 4.8, 6.3, 7.3], "bonds_at_the_saddle": "B–H 1.92 Å", "log10_prefactor": 13.6}, {"step": "2 C* → C2*", "times": "4", "rev-vdW-DF2": [-0.29, 1.16, 1.1, 3.2, 4.8], "r²SCAN+rVV10": [-1.29, 0.87, 4.3, 5.9, 7.0], "optB88-vdW": [-0.31, 1.18, 0.9, 3.1, 4.6], "RPBE": [-0.58, 1.06, 2.2, 4.2, 5.5], "bonds_at_the_saddle": "C–C 1.90 Å", "log10_prefactor": 13.5}, {"step": "C2* + H* → CHC*", "times": "4", "rev-vdW-DF2": [-0.48, 0.74, 5.9, 7.3, 8.3], "r²SCAN+rVV10": [-0.34, 0.94, 3.8, 5.6, 6.8], "optB88-vdW": [-0.49, 0.76, 5.7, 7.1, 8.1], "RPBE": [-0.53, 0.78, 5.5, 7.0, 8.0], "bonds_at_the_saddle": "C–H 1.69 Å", "log10_prefactor": 13.9}, {"step": "2 H* → H2*, with no saddle by assumption", "note": "Many starts of H2* fell apart as they relaxed on the learned potential PET-MAD, so the simulation lets it split and rejoin with no saddle, beside any path that has one. DFT didn't test that.", "reaction_energy_eV": {"rev-vdW-DF2": 0.81, "r²SCAN+rVV10": 0.94, "optB88-vdW": 0.78, "RPBE": 0.78}}, {"step": "H2* → H2(g)", "rev-vdW-DF2": [0.29, 0.29, 11.6, 12.0, 12.3], "r²SCAN+rVV10": [0.34, 0.34, 11.0, 11.6, 11.9], "optB88-vdW": [0.22, 0.22, 12.4, 12.7, 12.9], "RPBE": [0.02, 0.02, 13.0, 13.1, 13.1], "log10_prefactor": 14.6}]}]}, "competing_reactions": {"fastest_steps_of_each_reactant_and_ligand": {"Co(iPr-amd)2*": [{"step": "Co(iPr-amd)2* → Co(iPr-amd)* + iPr-amd*", "values": "as above"}, {"step": "Co(iPr-amd)2* + H* → Co(iPr-amd)* + HiPr-amd*", "note": "Its top is the highest of several saddles.", "rev-vdW-DF2": [-0.19, 0.98, 4.2, 6.0, 7.2], "r²SCAN+rVV10": [0.05, 1.07, 3.2, 5.2, 6.5], "optB88-vdW": [-0.04, 0.98, 4.2, 6.0, 7.2], "RPBE": [-0.2, 0.74, 6.7, 8.0, 9.0], "bonds_at_the_saddle": "Co–N 3.71 Å, N–H 1.45 Å", "log10_prefactor": 14.6}, {"step": "Co(iPr-amd)2* → Co(CH3CH(CH2)NC(CH3)NCH(CH3)CH3)(iPr-amd)* + H*", "rev-vdW-DF2": [-0.93, 0.87, 2.9, 4.3, 5.2], "r²SCAN+rVV10": [-0.93, 1.16, -0.2, 1.7, 3.1], "optB88-vdW": [-0.76, 1.03, 1.1, 2.8, 4.0], "RPBE": [-0.38, 1.54, -4.3, -1.6, 0.2], "bonds_at_the_saddle": "C–H 1.52 Å", "log10_prefactor": 11.9}, {"step": "Co(iPr-amd)2* → Co(iPr-amd)2(g)", "rev-vdW-DF2": [3.02, 3.02, -10.8, -5.1, -1.2], "r²SCAN+rVV10": [3.11, 3.11, -11.7, -5.9, -1.8], "optB88-vdW": [3.23, 3.23, -12.9, -6.9, -2.7], "RPBE": [-1.28, 0.0, 13.0, 13.1, 13.1], "log10_prefactor": 21.4}], "BH3*": [{"step": "BH3* → BH2* + H*", "values": "as above"}, {"step": "BH3* → BH3(g)", "rev-vdW-DF2": [2.33, 2.33, -8.0, -3.7, -0.7], "r²SCAN+rVV10": [2.44, 2.44, -9.1, -4.6, -1.5], "optB88-vdW": [2.15, 2.15, -6.0, -2.0, 0.7], "RPBE": [1.66, 1.66, -0.7, 2.3, 4.4], "log10_prefactor": 16.9}], "iPr-amd*": [{"step": "iPr-amd* → CH3CH(CH2)NC(CH3)NCH(CH3)CH3* + H*", "rev-vdW-DF2": [-0.18, 0.77, 5.5, 6.6, 7.4], "r²SCAN+rVV10": [-0.29, 0.87, 4.4, 5.7, 6.7], "optB88-vdW": [0.01, 0.94, 3.7, 5.1, 6.2], "RPBE": [0.35, 1.31, -0.3, 1.9, 3.4], "bonds_at_the_saddle": "C–H 1.58 Å", "log10_prefactor": 13.4}]}, "the_precursor_alone": {"about": "One dose and purge of the precursor on the clean face at 400 °C, in rev-vdW-DF2's simulation.", "gases_given_off_less_taken_up_per_nm2": {"H2(g)": 14, "HCN(g)": 3.7, "Co(iPr-amd)2(g)": -0.97, "CH3CN(g)": 0.11, "HiPr-amd(g)": 0.014}, "left_on_each_nm2": {"C*": 11, "C2*": 0.18, "CN*": 0.071}, "one_of_its_routes": "Co(iPr-amd)2(g) → Co(s) + 4 HCN(g) + 15 H2(g) + 12 C*", "steps": [{"step": "Co(iPr-amd)2(g) → Co(iPr-amd)2*", "values": "as above"}, {"step": "Co(iPr-amd)2* → Co(iPr-amd)* + iPr-amd*", "values": "as above"}, {"step": "Co(iPr-amd)* → Co* + iPr-amd*", "values": "as above"}, {"step": "iPr-amd* → CH3CH(CH2)NC(CH3)NCH(CH3)CH3* + H*", "times": "2", "values": "as above"}, {"step": "CH3CH(CH2)NC(CH3)NCH(CH3)CH3* → CH3CH(CH)NC(CH3)NCH(CH3)CH3* + H*", "times": "2", "rev-vdW-DF2": [-0.08, 0.54, 8.9, 9.7, 10.3], "r²SCAN+rVV10": [0.06, 0.83, 5.8, 7.2, 8.1], "optB88-vdW": [-0.08, 0.58, 8.4, 9.3, 10.0], "RPBE": [-0.18, 0.65, 7.7, 8.7, 9.5], "bonds_at_the_saddle": "C–H 1.70 Å", "log10_prefactor": 14.5}, {"step": "CH3CH(CH)NC(CH3)NCH(CH3)CH3* → CH3CH(CH)NC(CH3)NCH(CH2)CH3* + H*", "times": "2", "rev-vdW-DF2": [-0.06, 0.74, 6.5, 7.6, 8.4], "r²SCAN+rVV10": [-0.07, 0.92, 4.6, 6.0, 7.0], "optB88-vdW": [0.13, 0.82, 5.6, 6.9, 7.8], "RPBE": [0.39, 0.95, 4.2, 5.7, 6.8], "bonds_at_the_saddle": "C–H 1.57 Å", "log10_prefactor": 14.1}, {"step": "CH3CH(CH)NC(CH3)NCH(CH2)CH3* → CH3CH(CH)NC(CH3)NCH(CH)CH3* + H*", "times": "2", "rev-vdW-DF2": [-0.2, 0.56, 8.6, 9.4, 10.0], "r²SCAN+rVV10": [-0.4, 0.76, 6.4, 7.6, 8.5], "optB88-vdW": [-0.17, 0.52, 8.9, 9.7, 10.3], "RPBE": [-0.14, 0.48, 9.4, 10.1, 10.6], "bonds_at_the_saddle": "C–H 1.68 Å", "log10_prefactor": 14.3}, {"step": "CH3CH(CH)NC(CH3)NCH(CH)CH3* → CH3CH(C)NC(CH3)NCH(CH)CH3* + H*", "times": "2", "rev-vdW-DF2": [-0.09, 0.48, 9.0, 9.8, 10.3], "r²SCAN+rVV10": [0.47, 0.93, 4.2, 5.8, 6.9], "optB88-vdW": [-0.09, 0.5, 8.8, 9.6, 10.2], "RPBE": [-0.13, 0.51, 8.7, 9.5, 10.1], "bonds_at_the_saddle": "C–H 1.59 Å", "log10_prefactor": 14.0}, {"step": "CH3CH(C)NC(CH3)NCH(CH)CH3* → CH3CH(CH)NC(CH3)N* + CH3CHC*", "times": "2", "rev-vdW-DF2": [-0.54, 0.58, 7.8, 8.8, 9.5], "r²SCAN+rVV10": [-0.9, 0.26, 11.3, 11.6, 11.9], "optB88-vdW": [-0.5, 0.62, 7.4, 8.4, 9.2], "RPBE": [-0.53, 0.82, 5.2, 6.7, 7.7], "bonds_at_the_saddle": "C–N 2.01 Å", "log10_prefactor": 13.9}, {"step": "CH3CH(CH)NC(CH3)N* → CH3CH(C)NC(CH3)N* + H*", "times": "2", "rev-vdW-DF2": [-0.21, 0.53, 8.7, 9.5, 10.1], "r²SCAN+rVV10": [0.38, 0.8, 5.9, 7.2, 8.1], "optB88-vdW": [-0.24, 0.57, 8.3, 9.2, 9.8], "RPBE": [-0.41, 0.62, 7.7, 8.7, 9.4], "bonds_at_the_saddle": "C–H 1.69 Å", "log10_prefactor": 14.2}, {"step": "CH3CH(C)NC(CH3)N* → CH3C(N)N* + CH3CHC*", "times": "2", "rev-vdW-DF2": [-0.18, 0.75, 6.0, 7.3, 8.2], "r²SCAN+rVV10": [-0.38, 0.47, 8.9, 9.7, 10.2], "optB88-vdW": [-0.1, 0.81, 5.3, 6.7, 7.7], "RPBE": [0.06, 1.08, 2.4, 4.3, 5.7], "bonds_at_the_saddle": "C–N 2.04 Å", "log10_prefactor": 13.8}, {"step": "CH3C(N)N* → CH3CN* + N*", "times": "2", "rev-vdW-DF2": [-0.34, 0.81, 5.2, 6.7, 7.7], "r²SCAN+rVV10": [-0.01, 1.06, 2.5, 4.4, 5.8], "optB88-vdW": [-0.33, 0.78, 5.4, 6.8, 7.8], "RPBE": [-0.22, 0.84, 4.9, 6.4, 7.5], "bonds_at_the_saddle": "C–N 1.96 Å", "log10_prefactor": 13.7}, {"step": "CH3CHC* → CH2CHC* + H*", "times": "4", "rev-vdW-DF2": [-0.06, 0.84, 5.1, 6.4, 7.4], "r²SCAN+rVV10": [-0.16, 0.99, 3.6, 5.1, 6.3], "optB88-vdW": [0.1, 0.95, 4.1, 5.5, 6.6], "RPBE": [0.33, 1.13, 2.0, 3.9, 5.2], "bonds_at_the_saddle": "C–H 1.57 Å", "log10_prefactor": 13.9}, {"step": "CH2CHC* → CHCHC* + H*", "times": "4", "rev-vdW-DF2": [-0.05, 0.45, 9.6, 10.2, 10.7], "r²SCAN+rVV10": [0.1, 0.67, 7.3, 8.3, 9.1], "optB88-vdW": [-0.01, 0.5, 9.0, 9.8, 10.3], "RPBE": [0.05, 0.56, 8.4, 9.3, 9.9], "bonds_at_the_saddle": "C–H 1.66 Å", "log10_prefactor": 14.2}, {"step": "CH3CN* → CH2CN* + H*", "times": "2", "rev-vdW-DF2": [0.39, 0.87, 5.1, 6.4, 7.4], "r²SCAN+rVV10": [0.44, 1.07, 2.9, 4.7, 5.9], "optB88-vdW": [0.45, 0.96, 4.0, 5.6, 6.7], "RPBE": [0.56, 1.07, 2.9, 4.6, 5.9], "bonds_at_the_saddle": "C–H 1.60 Å", "log10_prefactor": 14.0}, {"step": "CH2CN* → CHCN* + H*", "times": "2", "rev-vdW-DF2": [0.15, 0.84, 5.3, 6.6, 7.6], "r²SCAN+rVV10": [0.02, 0.94, 4.2, 5.8, 6.8], "optB88-vdW": [0.22, 0.9, 4.6, 6.1, 7.1], "RPBE": [0.3, 0.96, 4.0, 5.6, 6.7], "bonds_at_the_saddle": "C–H 1.59 Å", "log10_prefactor": 14.0}, {"step": "CHCHC* → CHC* + CH*", "times": "4", "rev-vdW-DF2": [-0.07, 0.83, 4.9, 6.4, 7.4], "r²SCAN+rVV10": [-0.01, 0.93, 3.8, 5.5, 6.6], "optB88-vdW": [-0.05, 0.88, 4.4, 5.9, 7.1], "RPBE": [-0.01, 0.91, 4.1, 5.7, 6.8], "bonds_at_the_saddle": "C–C 2.00 Å", "log10_prefactor": 13.7}, {"step": "CHCN* → CN* + CH*", "times": "2", "rev-vdW-DF2": [-0.37, 0.61, 6.1, 7.2, 8.0], "r²SCAN+rVV10": [-0.04, 0.8, 4.1, 5.6, 6.6], "optB88-vdW": [-0.41, 0.58, 6.4, 7.5, 8.2], "RPBE": [-0.31, 0.67, 5.5, 6.7, 7.6], "bonds_at_the_saddle": "C–C 2.24 Å", "log10_prefactor": 12.6}, {"step": "CHC* → CH* + C*", "times": "4", "rev-vdW-DF2": [0.49, 1.36, -1.0, 1.4, 3.2], "r²SCAN+rVV10": [1.23, 1.84, -6.2, -2.9, -0.5], "optB88-vdW": [0.47, 1.36, -1.1, 1.3, 3.1], "RPBE": [0.66, 1.48, -2.4, 0.3, 2.2], "bonds_at_the_saddle": "C–C 1.91 Å", "log10_prefactor": 13.3}, {"step": "CH* → C* + H*", "times": "8", "rev-vdW-DF2": [0.28, 1.03, 3.3, 5.1, 6.3], "r²SCAN+rVV10": [0.4, 1.22, 1.3, 3.4, 4.9], "optB88-vdW": [0.33, 1.09, 2.7, 4.5, 5.9], "RPBE": [0.44, 1.2, 1.6, 3.6, 5.1], "bonds_at_the_saddle": "C–H 1.66 Å", "log10_prefactor": 14.2}, {"step": "CN* + H* → HCN*", "times": "2", "rev-vdW-DF2": [-0.03, 0.89, 4.2, 5.9, 7.0], "r²SCAN+rVV10": [0.04, 1.07, 2.4, 4.3, 5.7], "optB88-vdW": [-0.03, 0.91, 4.0, 5.7, 6.9], "RPBE": [-0.04, 0.91, 4.0, 5.7, 6.9], "bonds_at_the_saddle": "C–H 1.60 Å", "log10_prefactor": 13.7}, {"step": "CH* + N* → HCN*", "times": "2", "rev-vdW-DF2": [0.03, 1.24, -0.1, 2.2, 3.9], "r²SCAN+rVV10": [-0.79, 0.91, 3.4, 5.1, 6.3], "optB88-vdW": [0.06, 1.26, -0.3, 2.0, 3.7], "RPBE": [-0.16, 1.16, 0.8, 3.0, 4.5], "bonds_at_the_saddle": "C–N 1.89 Å", "log10_prefactor": 13.1}, {"step": "HCN* → HCN(g)", "times": "4", "rev-vdW-DF2": [1.91, 1.91, -3.1, 0.4, 2.8], "r²SCAN+rVV10": [2.08, 2.08, -4.9, -1.1, 1.5], "optB88-vdW": [1.76, 1.76, -1.4, 1.7, 3.9], "RPBE": [1.01, 1.01, 6.5, 8.3, 9.5], "log10_prefactor": 17.2}, {"step": "2 H* → H2*, with no saddle by assumption", "times": "15", "values": "as above"}, {"step": "H2* → H2(g)", "times": "15", "values": "as above"}, {"step": "Co* → Co(s)", "values": "as above"}]}, "by_thermodynamics": {"about": "Each reactant's most favourable overall reaction by itself or with the film, whatever its rate, among the calculated solids and this network's gases, by rev-vdW-DF2's free energy at 300 °C.", "Co(iPr-amd)2": {"reaction": "Co(iPr-amd)2(g) → Co(s) + 15/2 C(s) + 2 N2(g) + 17/2 CH4(g)", "electronic energy, and free energy at 200, 300 and 400 °C with each gas at 1 bar, in eV": {"rev-vdW-DF2": [-4.5, -11.55, -12.83, -14.09], "r²SCAN+rVV10": [-3.9, -10.94, -12.23, -13.49], "optB88-vdW": [-4.57, -11.61, -12.9, -14.16], "RPBE": [-5.61, -12.66, -13.94, -15.2]}, "agreement": "The functionals agree on the sign at 300 °C, where they differ by up to 1.71 eV, or 13% of its mean size."}, "B2H6": {"reaction": "2 Co(s) + B2H6(g) → 2 CoB(s) + 3 H2(g)", "electronic energy, and free energy at 200, 300 and 400 °C with each gas at 1 bar, in eV": {"rev-vdW-DF2": [-1.73, -3.04, -3.24, -3.45], "r²SCAN+rVV10": [-1.18, -2.49, -2.69, -2.9], "optB88-vdW": [-1.36, -2.67, -2.87, -3.08], "RPBE": [-1.19, -2.5, -2.7, -2.91]}, "agreement": "The functionals agree on the sign at 300 °C, where they differ by up to 0.55 eV, or 19% of its mean size."}}, "decomposition_in_the_gas": {"method": "Single points in Gaussian bases in our DFT code, on PBE0-D3(BJ) structures, for the single steps that a search with the learned potential OrbMol-v2 found likeliest. Saddles have transition-state theory's rates, and bonds that break without one a ceiling, from rejoining at every collision. The rates are for 10 Pa of the vapour in 100 Pa of N2, and are forward ones alone, so less is lost where the products rejoin. Surfaces, chains and routes of several steps aren't counted, and can be far faster. Against 5 measured rates of silanes' and aluminium alkyls' eliminations at high pressure, the rates were off by a mean factor of 18.1 in ωB97M-V, 19.8 in PBE0-D3(BJ) and 86.0 in r²SCAN-D4. As free-energy barriers, in ωB97M-V, 8 differences between them of over 0.2 eV (0.68 on average) were 29% off, and 100% had the right sign. So ωB97M-V missed our pass mark (tenfold, with differences under 50% off and 85% right in sign). No transition metal's rate was checked, nor the slowing at low pressure. These rates aren't in the simulation.", "Co(iPr-amd)2": {"fastest_at_400_°C": "Co(iPr-amd)2 → CoH(iPr-amd) + CH3CH(CH3)NC(CH3)NC(CH3)CH3", "log10 of the calculated channels' forward rate per second at 200, 300 and 400 °C": {"ωB97M-V": [-5.5, -2.3, 0.0], "PBE0-D3(BJ)": [-6.2, -1.9, 0.3], "r²SCAN-D4": [-5.7, -0.9, 1.3], "ωB97M(2)": [-6.5, -2.5, -0.1]}}, "B2H6": {"fastest_at_400_°C": "BH3 → BH + H2", "doubts": ["These are the rates of the route through single BH3 alone, and neither the vapour's rate nor a ceiling on it: at 300 °C it's mostly oligomers, which may decompose far faster by themselves.", "The splitting of B2H6 isn't counted as decomposition. In ωB97M-V, under 0.1% of the formula units in 10 Pa are single BH3 at 100 °C, and 12.3% at 400 °C. The total lacks their reactions with each other, and the oligomers' own channels."], "log10 of the calculated channels' forward rate per second at 200, 300 and 400 °C": {"ωB97M-V": [-31.9, -23.5, -17.6], "PBE0-D3(BJ)": [-34.6, -25.7, -19.4], "r²SCAN-D4": [-33.9, -25.1, -19.0], "ωB97M(2)": [-32.9, -24.3, -18.2], "CCSD(T)": [-30.6, -22.4, -16.6]}}}}, "simulated_growth": {"about": "Simulated every 25 °C. Growth is the metal's atoms a nm² in the last cycle, and counts from 0.15. It's unlimited, as in chemical vapour deposition, if it's over 30 or if a dose of the precursor by itself still deposits over a quarter as much after 200 to 1,900 s of it, on the shared steps, which lack any traps or routes that this cycle's add. That deposit may then still be changing, by tenfold or more. What one reactant deposits otherwise is named at about that share, and etching is a net loss of the metal. Such rates assume an endless supply of gas. Self-limited growth needn't be saturated, since the cycle may clear the residues that stop a reactant by itself. A window is where growth is self-limited, the metal's share of the deposit is within 9 at.% of the film's, the precursor doesn't go on depositing with its residues, and no foreign solid is named. One is named only if it's favoured at the end of every dose (in unlimited growth, of the precursor's), among the elements and the incomplete set of compounds, nearly all binary, that were calculated. The face also has to hold over one atom a nm² of each of its foreign elements, even if only in whole ligands, so a solid may be favoured within a window too. Of several, the one that gains most for each of its atoms is named, though another may be more stable. All four functionals put every checked deposition from a halide, a carbonyl or RuO4 too far uphill, by about half of its enthalpy's mean size, so a lack of growth, or etching, may be false even where they agree.", "doubt": "As the precursor lands, a ligand already lets go of much of its hold on the metal, so its binding includes that, and its first barriers aren't those of the whole molecule. Whether a search finds such a form is partly chance, and can make similar precursors' binding differ by over 2 eV. The precursor's carbon has no sink in the model's main runs, so any that stays shuts the face, and limits the growth by assumption. A lack of deposition by the precursor alone, or a window's upper end, is therefore no sign that it's stable. In the other limit, if its carbon can also become graphite with no barrier, which may be too easy, the precursor alone first goes on depositing at 375 °C in rev-vdW-DF2. Only bare C atoms and chains become graphite, so any other fragments can jam the face, and delay that by over 100 K. Each functional takes free Co(iPr-amd)2 at its own lowest spin, with 1 unpaired electron in rev-vdW-DF2, but 3 in r²SCAN+rVV10 and 3 in RPBE. On the face they all began from rev-vdW-DF2's spin, so one that favours another may bind it too weakly, by up to several tenths of an eV. Near or below the simulated amounts of B* and C*, DFT's layers rebuild the face or react, so their saturation is unsure, and a real face may go on reacting.", "rev-vdW-DF2": {"outcomes": {"50 to 200 °C": "no growth of Co, with solid BN favoured", "225 to 650 °C": "no growth of Co, with solid B favoured"}, "°C": [100, 150, 200, 250, 300, 350, 400], "Co in a cycle": [0, 0, 0, 0, 0, 0, 0], "Co from the precursor alone, with no sink for its carbon": [0, 0, 0, 0, 0, 0, 0], "Co from the precursor alone, if its residues can form solids, and its carbon graphite, with no barrier": [0.0096, 0, 0, 0, 0.016, 0.1, 0.6], "C left in broken ligands by its first dose": [10, 9.6, 8.4, 8.7, 10, 12], "at_400_°C_where_the_cycles_give_no_growth": {"left_on_each_nm2": {"B*": 25, "C*": 12, "C2*": 0.11}, "most_limiting_step": "The face is still slowly filling with C, of which the doses remove less than they bring."}}, "r²SCAN+rVV10": {"outcomes": {"50 to 175 °C": "no growth of Co, with solid BN favoured", "200 to 650 °C": "no growth of Co, with solid B favoured"}, "°C": [100, 150, 200, 250, 300, 350, 400], "Co in a cycle": [0, 0, 0, 0, 0, 0, 0], "Co from the precursor alone, with no sink for its carbon": [0, 0, 0, 0, 0, 0, 0], "Co from the precursor alone, if its residues can form solids, and its carbon graphite, with no barrier": [0, 0.03, 0.31, 2.1, 6.9, 28, 120], "C left in broken ligands by its first dose": [10, 8.7, 6.2, 7.0, 8.8, 9.4, 9.5], "at_400_°C_where_the_cycles_give_no_growth": {"left_on_each_nm2": {"B*": 25, "C2*": 4.5, "C*": 0.51}, "most_limiting_step": "The face is still slowly filling with C, of which the doses remove less than they bring."}}, "optB88-vdW": {"outcomes": {"50 to 175 °C": "no growth of Co, with solid BN favoured", "200 to 650 °C": "no growth of Co, with solid B favoured"}, "°C": [100, 150, 200, 250, 300, 350, 400], "Co in a cycle": [0, 0, 0, 0, 0, 0, 0], "Co from the precursor alone, with no sink for its carbon": [0, 0, 0, 0, 0, 0, 0], "Co from the precursor alone, if its residues can form solids, and its carbon graphite, with no barrier": [0.018, 0.026, 0.0083, 0, 0.018, 0.12, 0.72], "C left in broken ligands by its first dose": [10, 9.6, 9.4, 9.1, 8.8, 10, 12], "at_400_°C_where_the_cycles_give_no_growth": {"left_on_each_nm2": {"B*": 25, "C*": 12, "C2*": 0.27}, "most_limiting_step": "The face is still slowly filling with C, of which the doses remove less than they bring."}}, "RPBE": {"outcomes": {"50 °C": "no growth of Co, with solid CoB favoured", "75 to 650 °C": "no growth of Co, with solid B favoured"}, "°C": [100, 150, 200, 250, 300, 350, 400], "Co in a cycle": [0, 0, 0, 0, 0, 0, 0], "Co from the precursor alone, with no sink for its carbon": [0, 0, 0, 0, 0, 0, 0], "Co from the precursor alone, if its residues can form solids, and its carbon graphite, with no barrier": [0, 0, 0, 0, 0, 0, 0], "C left in broken ligands by its first dose": [0, 0, 0, 0, 0, 0, 0], "at_400_°C_where_the_cycles_give_no_growth": {"left_on_each_nm2": {"B*": 24}}}, "rev-vdW-DF2, if every adsorbate crowds every other": {"50 °C": "no growth of Co, with solid BN favoured", "75 to 150 °C": "no growth of Co, with solid C favoured", "175 to 300 °C": "no growth of Co, with solid CoB favoured", "325 to 650 °C": "no growth of Co, with solid B favoured"}}, "one_simulated_cycle": {"about": "Cycle 100 of rev-vdW-DF2's simulation at 400 °C, on each nm². Only the largest amounts are given.", "doses": [{"dose": "Co(iPr-amd)2", "gases_given_off_less_taken_up": {"H2(g)": 0.006}, "left_after_its_purge": {"B*": 25, "C*": 12, "C2*": 0.11}}, {"dose": "B2H6", "gases_given_off_less_taken_up": {}, "left_after_its_purge": {"B*": 25, "C*": 12, "C2*": 0.11}}]}, "simulated_window_up_to_400_°C": {"rev-vdW-DF2": "none", "r²SCAN+rVV10": "none", "optB88-vdW": "none", "RPBE": "none", "agreement": "No functional has one.", "rev-vdW-DF2, if every adsorbate crowds every other": "none", "rev-vdW-DF2, if the steps whose tops weren't found have no barrier": "none"}}